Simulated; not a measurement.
{"formula": "MgZn2WO6", "space_group": "R3", "property": "band gap under pressure", "method": {"name": "r²SCAN, from cells of slightly less and more volume with the shape and atoms relaxed, at 0 K", "program": "dft", "known_error": "In our tests of r²SCAN on nine mostly stiff crystals without moments, the gap's dE/d ln V was on average 1.0 eV from the measured one and its dE/dP 7 meV per GPa, though a soft crystal's error per GPa can be many times that."}, "notes": ["The slopes leave out spin–orbit coupling, which can change them.", "The remaining notes are on the crystal's structure and ground state.", "In a wide-gap oxide of Ti, V, Nb, Ta, Mo or W, the gap in r²SCAN is typically 0 to 15% below the measured edge of absorption, by our tests."], "caution": "Some of these results are doubtful; see the notes after them.", "structure": {"cell": {"a": 5.166, "c": 13.817}, "sites": [["Mg", "3a", 0, 0, 0], ["Zn", "3a", 0, 0, 0.2451], ["Zn", "3a", 0, 0, 0.709], ["W", "3a", 0, 0, 0.4974], ["O", "9b", 0.0178, 0.7167, 0.5931], ["O", "9b", 0.0376, 0.3449, 0.0958]], "relaxed_in": "r²SCAN", "starting_structure": "a calculated one from the Alexandria database"}, "values": {"gap_slope_with_pressure_meV_per_GPa": 5.1, "gap_slope_with_log_volume_eV": -0.8, "least_direct_gap_slope_with_log_volume_eV": -0.55, "hydrostatic_bulk_modulus_GPa": 156}, "ground_state": {"method": "r²SCAN", "program": "dft", "energy_above_hull_meV_per_atom": 65, "band_gap_eV": 3.04, "band_gap_with_spin_orbit_eV": 2.97, "magnetic_order": "none"}, "notes_on_the_results": {"notes": ["With 2% less and more volume (steps of 0.02 in ln V), and the shape and atoms relaxed, the pressure changes by +3.28 and −2.96 GPa, which is a bulk modulus of 156 GPa. Each 1% of volume changes a by 0.30% and c by 0.41%.", "The r²SCAN gap changes by +17 meV when squeezed and by −15 meV when stretched, so dE/d ln V is −0.80 eV and dE/dP is 5.1 meV per GPa.", "The least direct gap changes by +9 meV when squeezed and by −13 meV when stretched, so its dE/d ln V is −0.55 eV and its dE/dP is 3.5 meV per GPa.", "A slope of under 1 eV in the volume is within the method's error, so even its sign is unsure."]}, "run_times": {"this_property": ["r²SCAN relaxation in a fixed cell, 5 runs (10 atoms, 7×7×7 k-mesh): from 9 s (4 steps) to 14 s (7 steps) on 16 vCPUs (AMD EPYC), summing to 60 s.", "r²SCAN single point with band energies, 3 runs (10 atoms, 98 k-points): from 7 s (bands at 54 k-points) to 10 s (bands at 44 k-points) on 4 vCPUs (AMD EPYC), summing to 27 s.", "Together these used 18 vCPU-minutes."]}}